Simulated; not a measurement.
{"what": "the Pt 4f XPS line, atom by atom", "series": ["the Pt 4f line in this stack, by the atom's bonds and depth, with typical atoms of the commonest and the most unlike bondings", "the Pt 4f line of Pt in each bonding at an interface, from that of the Pt electrode there, by the stack"], "stack": "monoclinic HfO₂(010) between Pt(111) electrodes", "model": "The clean cell has 248 atoms and an area of 107 Å², with sides of 11.0 and 10.2 Å. It repeats the electrode and the oxide with no vacuum, so it's a shorted capacitor with two interfaces, whose outer planes of metal are 21.2 Å apart. The electrode is 5 atomic planes of fcc Pt(111). It's strained by +2.0% and −2.7% in the plane, to fit the oxide, which has r²SCAN's lattice. The oxide has its exact formula, with no further oxygen for the electrode. From interface 1 to 2, its planes of 8 cations have 8, 16, 16, 16, 16, 16, 16 and 8 O atoms before, between and after them. The learned potential PET-MAD annealed its faces from 2200 K, with springs that kept the electrode whole and the layers from mixing. r²SCAN took the lowest of 3 such stacks, tried 28 local disturbances on it (none of the last round lowered it by over 0.06 eV), and relaxed its atoms and period. It is one model, and a real interface has many structures.", "method": "XPS binding energies by ΔSCF in VASP 6.6.1, with plane waves to 420 eV and PAW potentials, in the meta-GGA r²SCAN, the meta-GGA LAK and the GGA PBEsol, each self-consistent. A binding energy is the total energy with one core electron taken from one atom, less the ground state's, with the atoms held. The valence electrons relax about the hole. The hole is spherical and has no spin, and the other core electrons are frozen, so there are no multiplets, spin–orbit splittings, satellites or widths. The structures were relaxed beforehand in our DFT code's r²SCAN. The runs have the one k-point (¼, ¼, 0), 0.2 eV of Gaussian smearing and no spin. The electron goes to the Fermi level, so the cell stays neutral. The hole's periodic images are removed by this study's own model of a Gaussian charge between grounded plates, with the oxide's calculated optical permittivity. The metal's electrons screen the hole, partly on its own atom, whose gain is counted in the bands within about 1 eV of the Fermi level. Holes are made only in the metal and within about 5.5 Å of it, since in so small a cell a further one and its images can pull the oxide's conduction band down to the Fermi level. The PAW files are Hf_sv_GW, O and Pt_sv_GW. Where mixing didn't settle, a run went on by direct minimisation, and any error from FEXCP is that first try's.", "known_errors": "Against measurements, this study's HSE06 values (r²SCAN's at metals) were off on average by 0.32 eV (28.4%) in 55 shifts of atoms at interfaces or defects (with the right sign in 50 of the 51 of 0.3 eV or more), 0.33 eV (12.1%) in 16 shifts between layers (with the right sign in 16 of the 16 of 0.3 eV or more) and 0.42 eV (42% of a typical shift of 1 eV) in 38 lines counted from another element's or from a metal's Fermi level. Our marks are 25% with nine right signs in ten for each of the first two groups, and 0.5 eV for the third. By those, the first misses. Without GeO₂'s values, whose miss led us to change Ge's PAW file, the first group was 0.29 eV (26.6%) off, and the first misses. 49 more measured values have no calculated one. A measured peak's assignment to a bonding is itself often inferred, and some were measured on another shell, as Ga's and Ge's 3d. As a test of the frozen core, HSE06's shifts between gas molecules were set against all-electron ΔSCF in PySCF: Pt 4f was, in one shift, 0.19 eV (4%) too large. The oxide's binding energies include this model's interface dipole, and are probably too high: against 18 measurements, such stacks' barriers for electrons in our DFT code's HSE06 were 0.8 eV off on average (25%) with oxidised interfaces and 1.3 eV (42%) with stoichiometric ones, mostly too low. In r²SCAN, in two stacks on Ru, a 4 × 4 mesh of k-points lowered the metal's line by 0.12 to 0.13 eV, which can be most of a metal atom's shift, and six of the oxide's by up to 0.06 eV (6% of a shift of 1 eV). In four stacks, twice the area moved eight of the oxide's lines by −0.07 to +0.12 eV. It raised most those whose hole draws part of an electron into the oxide, as happens where the barrier is low. ", "conventions": "A shift is positive where the binding energy is higher, and counts from a layer's mean line in the clean stack: Pt 4f from that of the electrode. A mean line is that of the layer's regular inner atoms, with their mean initial state and the mean screening of up to three of them. In the oxide they are those 3 to 5.5 Å from the metal, which screens them more than it would a thick film, and so unevenly that this zero is uncertain by a few tenths of an eV. A shift's initial-state part is that of the core's Kohn–Sham level in the ground state, and its final-state part is the rest, which comes from how the hole is screened. Each binding energy is calculated as a difference from the same line in a gas. A shift uses no measured value. Bader charges are our DFT code's, in r²SCAN, without the hole. Atoms keep their numbers in the clean stack. A depth counts from the plane that divides two layers, which an interface's own atoms can lie on either side of.", "mean_lines": [{"line": "Pt 4f", "layer": "electrode", "inner_atoms": 16, "of_which_a_hole_counts_in_the_mean": 1, "shift_eV": "the zero", "standard_deviation_of_their_initial_state_shifts_in_PBEsol_eV": 0.04}], "atoms_with_a_hole": [{"atom": "Pt43", "place": "4.6 Å into the electrode from the electrode's outer plane at interface 1", "bonds_angstrom": {"Pt47": 2.738, "Pt40": 2.738, "Pt28": 2.745, "Pt39": 2.752, "Pt46": 2.753, "Pt59": 2.783, "Pt58": 2.786, "Pt62": 2.823, "Pt29": 2.837, "Pt44": 2.842, "Pt25": 2.844, "Pt42": 2.846}, "bader_charge": 0.01, "Pt 4f shift, eV": {"r²SCAN": -0.01, "LAK": -0.01, "PBEsol": -0.01}, "parts_of_PBEsol's_shift_eV": {"initial_state": -0.01, "final_state": 0.0}}, {"atom": "Pt75", "place": "in the electrode's outer plane at interface 1", "bonds_angstrom": {"O86": 2.117, "Pt79": 2.744, "Pt61": 2.774, "Pt78": 2.78, "Pt72": 2.782, "Pt71": 2.789, "Pt74": 2.792, "Pt57": 2.802, "Pt60": 2.824, "Pt76": 2.861}, "bader_charge": 0.12, "Pt 4f shift, eV": {"r²SCAN": 0.39, "LAK": 0.42, "PBEsol": 0.33}, "parts_of_PBEsol's_shift_eV": {"initial_state": 0.27, "final_state": 0.06}}, {"atom": "Pt76", "place": "0.3 Å outside the electrode's outer plane at interface 1", "bonds_angstrom": {"Pt80": 2.687, "Pt72": 2.718, "Pt79": 2.781, "Pt73": 2.808, "Pt75": 2.861, "Pt77": 2.893, "Pt61": 2.952, "Pt58": 2.987, "Pt62": 3.021, "Hf93": 3.132, "Hf90": 3.294}, "bader_charge": -0.34, "Pt 4f shift, eV": {"r²SCAN": -0.15, "LAK": -0.09, "PBEsol": -0.19}, "parts_of_PBEsol's_shift_eV": {"initial_state": -0.53, "final_state": 0.34}}, {"atom": "Pt6", "place": "0.3 Å outside the electrode's outer plane at interface 2", "bonds_angstrom": {"Pt5": 2.705, "Pt10": 2.724, "Pt9": 2.73, "Pt3": 2.732, "Pt2": 2.743, "Pt7": 2.751, "Hf235": 2.798, "Pt20": 3.036, "Pt21": 3.046, "Pt24": 3.115}, "bader_charge": -0.34, "Pt 4f shift, eV": {"r²SCAN": 0.05, "LAK": 0.11, "PBEsol": -0.01}, "parts_of_PBEsol's_shift_eV": {"initial_state": -0.34, "final_state": 0.33}}, {"atom": "Pt2", "place": "in the electrode's outer plane at interface 2", "bonds_angstrom": {"Pt3": 2.724, "Pt6": 2.743, "Pt15": 2.746, "Pt5": 2.771, "Pt14": 2.813, "Pt1": 2.817, "Pt17": 2.865, "Pt20": 2.872, "Pt32": 2.939}, "bader_charge": -0.16, "Pt 4f shift, eV": {"r²SCAN": -0.49, "LAK": -0.47, "PBEsol": -0.49}, "parts_of_PBEsol's_shift_eV": {"initial_state": -0.64, "final_state": 0.15}}, {"atom": "Pt9", "place": "in the electrode's outer plane at interface 2", "bonds_angstrom": {"Pt13": 2.662, "Pt12": 2.676, "Pt10": 2.677, "Pt5": 2.686, "Pt6": 2.73, "Pt24": 2.809, "Pt8": 2.824, "Pt23": 2.864, "Pt27": 2.87}, "bader_charge": -0.06, "Pt 4f shift, eV": {"r²SCAN": -0.13, "LAK": -0.09, "PBEsol": -0.15}, "parts_of_PBEsol's_shift_eV": {"initial_state": -0.28, "final_state": 0.13}}], "agreement_of_the_functionals_on_those_shifts": {"margin": 0.1, "all methods": {"on_each_atom's_sign": {"agree": 2, "disagree": 0, "too_close_to_tell": 4}, "on_each_pair's_order": {"agree": 11, "disagree": 0, "too_close_to_tell": 4}}, "LAK against r²SCAN": {"on_each_atom's_sign": {"agree": 2, "disagree": 0, "too_close_to_tell": 4}, "on_each_pair's_order": {"agree": 11, "disagree": 0, "too_close_to_tell": 4}, "mean_difference": 0.035, "mean_absolute_difference_as_percent_of_the_mean_size": 17.2, "mean_absolute_difference_in_changes_between_atoms_as_percent_of_their_mean_size": 8.4}, "PBEsol against r²SCAN": {"on_each_atom's_sign": {"agree": 4, "disagree": 0, "too_close_to_tell": 2}, "on_each_pair's_order": {"agree": 13, "disagree": 0, "too_close_to_tell": 2}, "mean_difference": -0.03, "mean_absolute_difference_as_percent_of_the_mean_size": 14.8, "mean_absolute_difference_in_changes_between_atoms_as_percent_of_their_mean_size": 9.8}}, "PBEsol's initial-state shifts of all the Pt atoms, with no hole": [{"layer": "electrode", "bonded_to": "nine Pt and two Hf", "atoms": 1, "mean_eV": -0.53}, {"layer": "electrode", "bonded_to": "nine Pt and one Hf", "atoms": 11, "mean_eV": -0.31, "range_eV": [-0.52, -0.19]}, {"layer": "electrode", "bonded_to": "nine Pt and one O", "atoms": 16, "mean_eV": 0.19, "range_eV": [0.03, 0.29]}, {"layer": "electrode", "bonded_to": "nine Pt", "atoms": 4, "mean_eV": -0.45, "range_eV": [-0.64, -0.28]}, {"layer": "electrode", "bonded_to": "twelve Pt", "atoms": 48, "mean_eV": -0.03, "range_eV": [-0.14, 0.08]}], "median minutes for one hole on 32 CPUs, with each functional starting from the last one's orbitals": {"PBEsol": 25.7, "r²SCAN": 19.0, "LAK": 19.5}, "run_times": ["single points of the ground state in VASP, in PBEsol, then r²SCAN, then LAK (248 atoms): 4,120 s on 32 vCPUs (AMD EPYC).", "single points with a core hole in VASP, in PBEsol, then r²SCAN, then LAK, 6 runs (248 atoms): 3,156 to 6,401 s each on 32 vCPUs (AMD EPYC, Intel Xeon)."]}